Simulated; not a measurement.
{"formula": "Mg3Ti2O7", "space_group": "Cmc2_1", "property": "band gap", "method": {"name": "HSE06, without phonons or spin–orbit coupling, but for the values that name the coupling", "program": "dft"}, "notes": ["Coordinates of k are in the reciprocal axes of the conventional cell."], "structure": {"cell": {"a": 17.729, "b": 5.131, "c": 5.316}, "sites": [["Mg", "4a", 0, 0.2411, 0], ["Mg", "8b", 0.1945, 0.2566, 0.1171], ["Ti", "8b", 0.1061, 0.2579, 0.5587], ["O", "4a", 0, 0.1358, 0.6073], ["O", "8b", 0.0798, 0.422, 0.2179], ["O", "8b", 0.1324, 0.0626, 0.8476], ["O", "8b", 0.2062, 0.3721, 0.4913]], "relaxed_in": "r²SCAN", "starting_structure": "a calculated one from the Alexandria database"}, "values": {"band_gap_eV": 4.56, "gap_type": "direct", "valence_top_at": "Γ", "conduction_bottom_at": "Γ", "least_direct_gap_eV": 4.56, "band_gap_with_spin_orbit_eV": 4.55}, "ground_state": {"method": "r²SCAN", "program": "dft", "energy_above_hull_meV_per_atom": 72, "band_gap_eV": 3.35, "magnetic_order": "none"}, "notes_on_the_results": {"notes": ["The conduction bands are as low at a point near k = (0, 0.13, 0), to within 0.01 eV.", "The gap with spin–orbit coupling is HSE06's, less the 0.01 eV that the coupling takes from the gap in r²SCAN on this structure."], "on_the_method": {"known_error": "In our tests on 35 oxides of early transition metals to which it gave over 4 eV, HSE06's gap was always wider than the measured one, mostly an edge of absorption, by 1.0 eV on average."}}, "run_times": {"this_property": ["HSE06 single point with band energies (24 atoms, 36 k-points, bands at 7 k-points): 33 s on 16 vCPUs (AMD EPYC).", "r²SCAN+SOC single point with band energies (24 atoms, 36 k-points, with a search for the band edges over many further k-points): 64 s on 16 vCPUs (AMD EPYC).", "Together these used 26 vCPU-minutes.", "Of these, the runs added for a study of the band edges with spin–orbit coupling (methods run: r²SCAN+SOC) used 17 vCPU-minutes.", "A calculation may also rest on runs that weren't added for it."]}}